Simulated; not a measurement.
{"formula": "YNiIn4", "space_group": "Cmcm", "property": "electric field gradients and quadrupole couplings", "method": {"name": "r²SCAN", "program": "our DFT code", "known_error": "In our tests on 74 crystals, 83 quadrupole couplings of various elements lay typically 10% from the measured ones, and within 25% four times in five, though small ones can be far off."}, "notes": ["The gradients are for atoms at rest. Vzz is the tensor's principal value of largest size. A coupling is the size of eQVzz/h, for the isotope's tabulated quadrupole moment Q (Stone, IAEA, INDC(NDS)-0833, 2021). A site's number counts its element's sites in the structure's order.", "Spin–orbit coupling is left out, which can move the gradients at and beside In. In our tests it moved some heavy elements' by next to nothing, and Bi's in Bi₂Se₃ by over half.", "The gradient at Ni is less sure than the known error says. In our repeats of gradients over 0.3 × 10²¹ V/m² that passed our other checks, our DFT code's and VASP's sizes differed by over a quarter at 17 of 48 sites of Ni and 12 of 44 of Ir, against 4% of all others."], "caution": "Some of these results are doubtful; see the notes after them.", "values": {"sites": {"Y": {"Vzz_1e21_V_per_m2": 4.9, "asymmetry": 0.33}, "Ni": {"Vzz_1e21_V_per_m2": -1.26, "asymmetry": 0.77, "isotope": "61Ni", "quadrupole_coupling_size_MHz": 4.94, "highest_NQR_line_MHz": 2.7}, "In1": {"Vzz_1e21_V_per_m2": 7.7, "asymmetry": 0.76, "Vzz_axis": "at 47° to its shortest bond (to In)", "isotope": "115In", "quadrupole_coupling_size_MHz": 144, "highest_NQR_line_MHz": 22.8}, "In2": {"Vzz_1e21_V_per_m2": -16.9, "asymmetry": 0.02, "Vzz_axis": "along b (towards a neighbouring Ni)", "isotope": "115In", "quadrupole_coupling_size_MHz": 315, "highest_NQR_line_MHz": 52.5}, "In3": {"Vzz_1e21_V_per_m2": 8.98, "asymmetry": 0.75, "Vzz_axis": "at 50° to its shortest bond (to Ni)", "isotope": "115In", "quadrupole_coupling_size_MHz": 168, "highest_NQR_line_MHz": 26.6}}}, "structure": {"cell": {"a": 4.366, "b": 16.377, "c": 7.305}, "sites": [["Y", "4c", 0, 0.3768, 0.25], ["Ni", "4c", 0, 0.7279, 0.25], ["In", "4a", 0, 0, 0], ["In", "4c", 0, 0.5715, 0.25], ["In", "8f", 0, 0.187, 0.0484]], "relaxed_in": "r²SCAN", "starting_structure": "a calculated one from the Open Quantum Materials Database"}, "ground_state": {"method": "r²SCAN", "program": "our DFT code", "energy_above_hull_meV_per_atom": 19, "magnetic_order": "none"}, "notes_on_the_results": {"notes": ["By Löwdin's projections, In1's p orbital along the axis of Vzz holds 0.60 electrons, and the two across it 0.73 each on average; In2's p orbital along the axis of Vzz holds 0.84 electrons, and the two across it 0.63 each on average; In3's p orbital along the axis of Vzz holds 0.68 electrons, and the two across it 0.80 each on average. These counts move charge from anions to cations, so they compare only between sites with like neighbours, and to about 0.03 electron. In our tests such counts followed large changes of a gradient, but not always those of about 10%.", "At Y and Ni, a coarser mesh of k-points may change the gradient by up to a quarter, or by 0.04 × 10²¹ V/m² where it is small."]}, "run_times": {"this_property": ["Our DFT code, r²SCAN single point with electric field gradients, 2 runs (12 atoms): 16 s (360 k-points) and 21 s (756 k-points) on 16 vCPUs (AMD EPYC).", "Our DFT code, r²SCAN single point (12 atoms, 360 k-points): 20 s on 16 vCPUs (AMD EPYC).", "Together these used 15 vCPU-minutes."]}}